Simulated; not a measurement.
{"formula": "C19H15N3O3", "space_group": "P-1", "property": "Bader charges", "method": {"name": "r²SCAN+rVV10, with Bader's analysis of the density", "program": "our DFT code", "known_error": "In our tests on over 100 crystals, our DFT code's and VASP's mean charges of an element differed by 0.01 e in the median, and by about 0.3 e at most, in perchlorates, where our DFT code's match a calculation with all the electrons."}, "notes": ["Sites are numbered by element in the order of the structure's list, and are given only where an element's atoms differ by 0.05 e or more.", "A Bader charge is not an oxidation state: in a salt it's usually smaller, and in an alloy it also counts how the atoms share the space.", "Our own script averages the atoms' charges, and gives any maximum of the density on a bond between two like atoms of a non-metal or metalloid to those atoms.", "The remaining notes are on the crystal's structure and ground state.", "In a crystal of molecules, the gap in r²SCAN+rVV10 was typically 35 to 45% narrower than by G₀W₀ in our tests."], "values": {"mean_charges_e": {"C": 0.14, "H": 0.12, "O": -0.74, "N": -0.78}, "charges_of_unlike_sites_e": {"C1": -0.02, "C2": -0.03, "C3": 0.96, "C4": -0.03, "C5": -0.04, "C6": -0.05, "C7": -0.02, "C8": -0.05, "C9": -0.04, "C10": -0.03, "C11": 0.0, "C12": 0.11, "C13": 0.01, "C14": -0.03, "C15": 0.01, "C16": 1.61, "C17": 0.07, "C18": 0.31, "C19": 0.02, "H1": 0.05, "H2": 0.04, "H3": 0.07, "H4": 0.08, "H5": 0.06, "H6": 0.06, "H7": 0.04, "H8": 0.08, "H9": 0.49, "H10": 0.03, "H11": 0.05, "H12": 0.1, "H13": 0.09, "H14": 0.52, "H15": 0.07, "O1": -0.52, "O2": -0.48, "O3": -1.23, "N1": -1.31, "N2": 0.3, "N3": -1.34}, "mean_basin_volumes_Å3": {"C": 9.7, "H": 5.9, "O": 16.4, "N": 14.8}}, "structure": {"cell": {"a": 7.016, "b": 7.405, "c": 15.069, "alpha": 102.03, "beta": 95.19, "gamma": 100.51}, "sites": [["C", "2i", -0.013, 0.111, 0.2202], ["C", "2i", 0.0198, 0.1139, 0.1308], ["C", "2i", 0.0888, 0.6623, 0.1154], ["C", "2i", 0.0977, 0.2495, 0.2924], ["C", "2i", 0.1604, 0.2561, 0.1137], ["C", "2i", 0.1872, 0.7377, 0.4811], ["C", "2i", 0.2016, 0.9269, 0.4791], ["C", "2i", 0.2375, 0.3927, 0.2752], ["C", "2i", 0.2707, 0.6906, 0.5582], ["C", "2i", 0.2681, 0.3986, 0.1857], ["C", "2i", 0.2942, 0.068, 0.554], ["C", "2i", 0.2953, 0.7262, 0.1489], ["C", "2i", 0.3281, 0.8583, 0.2447], ["C", "2i", 0.3668, 0.8313, 0.633], ["C", "2i", 0.3763, 0.0218, 0.6323], ["C", "2i", 0.3993, 0.8346, 0.0823], ["C", "2i", 0.4037, 0.5622, 0.1635], ["C", "2i", 0.4401, 0.3277, 0.7592], ["C", "2i", 0.479, 0.1644, 0.7125], ["H", "2i", 0.0667, 0.9941, 0.9255], ["H", "2i", 0.0732, 0.2475, 0.3623], ["H", "2i", 0.1238, 0.9994, 0.767], ["H", "2i", 0.1091, 0.6291, 0.4229], ["H", "2i", 0.1363, 0.964, 0.4192], ["H", "2i", 0.1849, 0.2598, 0.044], ["H", "2i", 0.2579, 0.5436, 0.561], ["H", "2i", 0.2134, 0.8132, 0.2848], ["H", "2i", 0.2507, 0.6352, 0.9688], ["H", "2i", 0.3224, 0.5011, 0.332], ["H", "2i", 0.3041, 0.2147, 0.552], ["H", "2i", 0.3261, 1.003, 0.2412], ["H", "2i", 0.4257, 0.7938, 0.6941], ["H", "2i", 0.4054, 0.8316, 0.948], ["H", "2i", 0.4669, 0.5103, 0.1019], ["O", "2i", 0.1253, 0.3042, 0.6924], ["O", "2i", 0.2806, 0.5696, 0.7822], ["O", "2i", 0.4811, 0.0176, 0.8852], ["N", "2i", 0.0761, 0.3807, 0.9117], ["N", "2i", 0.2714, 0.4045, 0.7428], ["N", "2i", 0.3538, 0.7553, 0.9933]], "relaxed_in": "r²SCAN+rVV10", "starting_structure": "a measured one from the Crystallography Open Database"}, "ground_state": {"method": "r²SCAN+rVV10", "program": "our DFT code", "energy_above_hull_meV_per_atom": 302, "magnetic_order": "none"}, "notes_on_the_results": {"notes": ["The remaining notes are on the crystal's structure and ground state.", "Its volume ends 8% smaller than in the measured structure from which it began. The calculation leaves out thermal and zero-point expansion."]}, "run_times": {"this_property": ["Our DFT code, r²SCAN+rVV10 single point with Bader charges (80 atoms, 60 k-points): 31 s on 16 vCPUs (AMD EPYC)."]}}